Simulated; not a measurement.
{"formula": "FeRuO4", "space_group": "P2_1/c", "property": "magnetic ground state among collinear orders", "method": {"name": "r²SCAN", "program": "dft", "known_error": "On insulators without a U in our tests, it told rightly whether a magnet has a net moment or is an antiferromagnet in 124 of 135, missed measured ordered moments by 0.4 μB on average, and gave an order to 9 of 22 that really have none. Its competing phases and elements may have used any of our builds. Put on one zero, their energies agreed within 0.13 meV per atom in nine of ten, but about one magnetic run in fifty ended in another state."}, "notes": ["The moments are spins alone, and a site's is that within a sphere whose radius is about 0.4 of its atom's shortest bond. That holds only a third to three quarters of a 4d or 5d ion's spin.", "A label such as O1 counts that element's sites, in the structure's order."], "caution": "Some of these results are doubtful; see the notes after them.", "values": {"magnetic_order": "antiferromagnetic", "kind_of_order_is_decided_in_this_method": true, "net_moment_μB_per_formula_unit": 0.0, "site_moments_μB": {"Fe": [3.61, -3.61], "Ru": [1.23, -1.23], "O1": [0.11, -0.11, 0.08, -0.08], "O2": [0.11, -0.11, 0.03, -0.03]}, "list_of_orders": [{"order": "the ground state's order (spins opposed in half of the Fe–Ru pairs at 3.02 Å, all at 3.54 Å, half of the Ru–Ru pairs at 3.55 Å and none of the Fe–Fe pairs at 4.50 Å)", "energy_meV_per_magnetic_atom": -24}, {"order": "spins opposed in none of the Fe–Ru pairs at 3.02 Å, all at 3.54 Å, all of the Ru–Ru pairs at 3.55 Å and none of the Fe–Fe pairs at 4.50 Å", "energy_meV_per_magnetic_atom": -22}, {"order": "parallel spins on Fe with Ru opposed", "energy_meV_per_magnetic_atom": 0}, {"order": "spins opposed in all of the Fe–Ru pairs at 3.02 Å, half at 3.54 Å, half of the Ru–Ru pairs at 3.55 Å and none of the Fe–Fe pairs at 4.50 Å", "energy_meV_per_magnetic_atom": 10.0}]}, "structure": {"cell": {"a": 5.459, "b": 4.518, "c": 5.473, "beta": 113.12}, "sites": [["Fe", "2a", 0, 0, 0], ["Ru", "2d", 0.5, 0, 0.5], ["O", "4e", 0.1606, 0.1985, 0.3542], ["O", "4e", 0.348, 0.7096, 0.6601]], "relaxed_in": "r²SCAN", "starting_structure": "a calculated one from the Alexandria database"}, "ground_state": {"method": "r²SCAN", "program": "dft", "energy_above_hull_meV_per_atom": 0}, "notes_on_the_results": {"notes": ["By their coarse meshes of k-points, the list's energies can be several meV off.", "Spins are opposed in half of the Fe–Ru pairs at 3.01 Å and in all at 3.54 Å.", "This is the lowest state found from 21 collinear starts. The list's distances and energies, per Fe or Ru atom, are from rougher runs with fewer k-points, on the structure relaxed from parallel spins. With the two compared states relaxed and with the full k-points, this state lies 36 meV per Fe or Ru atom below the state whose large Fe spins are parallel. The list leaves out further states, from +6.5 up. In the list, the states at −22 and 0 are metals.", "In its magnetic order, a distortion shifts atoms by up to 0.05 Å, which is averaged out in the structure that is given. Before that averaging, Fe has 6 O at 1.91 to 2.03 Å; Ru has 6 O at 1.89 to 1.98 Å.", "Without a U, the gap in r²SCAN of a compound with moments on an open d shell can be several times too narrow.", "The ground state leaves out spin–orbit coupling, which is strong on Ru, and can change or remove the moments, and with them the order and any gap."]}}